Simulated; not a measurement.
{"formula": "Mn2PtAu6", "space_group": "C2/m", "property": "magnetic ground state among collinear orders", "method": {"name": "r²SCAN", "program": "dft", "known_error": "On metals of V to Ni other than oxides and halides in our tests, it told rightly whether a magnet has a net moment or is an antiferromagnet in 82 of 96, made strong magnets' net moments 14% too large on average, and gave moments to 13 of 22 that have no magnetic order. Its competing phases and elements may have used any of our builds. Put on one zero, their energies agreed within 0.13 meV per atom in nine of ten, but about one magnetic run in fifty ended in another state."}, "notes": ["The moments are spins alone, and a site's is that within a sphere whose radius is about 0.4 of its atom's shortest bond.", "The values with spin–orbit coupling rest on a further run, with no atom moved and the spins started along c. All the others leave it out.", "Plain r²SCAN's moments in the antiferromagnetic metals that we tested were about right where the measured ones are large, but 1 to 2 μB too high where those are about 2 μB or less. Plain r²SCAN also gives moments, small or large, to many metals that have no magnetic order."], "caution": "Some of these results are doubtful; see the notes after them.", "structure": {"cell": {"a": 12.454, "b": 3.899, "c": 6.527, "beta": 108.11}, "sites": [["Mn", "4i", 0.445, 0, 0.6808], ["Pt", "2a", 0, 0, 0], ["Au", "4i", 0.1039, 0, 0.6612], ["Au", "4i", 0.2179, 0, 0.3373], ["Au", "4i", 0.3349, 0, -0.0014]], "relaxed_in": "r²SCAN", "starting_structure": "a calculated one from the Alexandria database"}, "values": {"magnetic_order": "antiferromagnetic", "kind_of_order_is_decided_in_this_method": true, "net_moment_μB_per_formula_unit": 0.0, "site_moments_μB": {"Mn": [4.26, -4.26]}, "with_spin_orbit": {"sizes_of_spin_moments_μB": {"Mn": 4.24}}, "without_it_on_the_same_k_points": {"sizes_of_spin_moments_μB": {"Mn": 4.25}}, "list_of_orders": [{"order": "the ground state's order (spins opposed in all of the Mn–Mn pairs at 3.13 Å, none at 3.88 Å, all at 3.94 Å and none at 5.07 Å)", "energy_meV_per_magnetic_atom": -33}, {"order": "spins opposed in none of the Mn–Mn pairs at 3.13 Å, none at 3.88 Å, all at 3.94 Å and all at 5.07 Å", "energy_meV_per_magnetic_atom": -11.4}, {"order": "spins opposed in all of the Mn–Mn pairs at 3.13 Å, none at 3.88 Å, none at 3.94 Å and none at 5.07 Å", "energy_meV_per_magnetic_atom": -7.3}, {"order": "spins opposed in all of the Mn–Mn pairs at 3.13 Å, all at 3.88 Å, none at 3.94 Å and half at 5.07 Å", "energy_meV_per_magnetic_atom": -6.9}, {"order": "parallel spins", "energy_meV_per_magnetic_atom": 0}]}, "ground_state": {"method": "r²SCAN", "program": "dft", "energy_above_hull_meV_per_atom": 38}, "notes_on_the_results": {"notes": ["By their coarse meshes of k-points, the list's energies can be several meV off.", "Spins are opposed in all of the Mn–Mn pairs at 3.08 Å and in none at 3.90 Å. The spins form alternating (1 0 −1) layers, 3.2 Å apart.", "This is the lowest state found from 13 collinear starts. The list's distances and energies, per Mn, are from rougher runs with fewer k-points, on the structure relaxed from parallel spins. With the two compared states relaxed and with the full k-points, this state lies 39 meV per Mn below parallel spins. The list leaves out further states, from −2.3 up."]}}